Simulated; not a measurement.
{"formula": "K2LiAlH6", "space_group": "R-3m", "property": "point defect", "of": {"defect": "Mg on Al's site", "site": ["Al", "3a", 0, 0, 0]}, "method": {"name": "r²SCAN supercell at one k-point, searched from several starting structures in PBEsol, corrected for its size, and set against HSE06's band edges", "program": "VASP 6.6.1, with our DFT code for the band edges and the permittivity, and pydefect 0.10.1 for the correction", "known_error": "Twenty-four acceptors' levels were 0.26 eV from measured ones on average, and mostly too deep; formation energies were 0.5 eV off for Schottky and Frenkel pairs, nearly all in halides, and a like calculation of neutral oxygen vacancies was 0.8 eV off."}, "notes": ["Charges from +1 to −1 were calculated, in a supercell of 60 atoms whose images lie 9.6 Å apart. There, at one mean-value k-point, away from Γ, VASP relaxed eleven defect structures with PBEsol, and then, with r²SCAN, the best at each charge that the defect held. A relaxation stops, often at its first step in the second functional, once it is predicted to gain under 4 meV more in the first or 8 meV in the second, and that gain is counted. One that runs out of steps may have up to 50 meV left. The size correction (after Kumagai and Oba) uses a static permittivity of 7.5 to 8.3 by axis. Of two sites it is on the one that is lowest at a charge of −1, by 0.40 eV in PBEsol. Its other charges were started only there, and on another site its levels may differ.", "This Mg has no valence electron left to give once the defect's charge is −1, so at +1 the further holes are on the host's atoms. Only the nearest neighbours are listed, so longer bonds may be left out. HSE06 often makes so wide a gap too narrow, by a few tenths of an eV or, in the widest, by over 2 eV, so levels may lie further from one edge or both than is given, and one just inside the true gap may be missed. The edges' error also passes into the formation energies of charged states, and of those with a shallow or localised carrier.", "The remaining notes are on the crystal's structure and ground state.", "The gap in r²SCAN is typically 20 to 30% too narrow, by our tests."], "caution": "Some of these results are doubtful; see the notes after them.", "values": {"host_band_gap_eV": 3.69, "stable_charges": [1, -1], "transition_levels": [{"charges": "+1/-1", "above_valence_band_eV": 1.31, "below_conduction_band_eV": 2.38}], "formation_energy_with_fermi_level_at_valence_band_top_eV": {"+1": 0.39, "-1": 3.02}, "formation_energy_with_fermi_level_in_mid_gap_eV": 1.17, "growth_for_these_energies": {"chemical_potentials_from_elements_at_0_K_eV": {"Mg": -0.24, "Al": 0.0}, "in_equilibrium_with": ["solid LiH from the Materials Project", "solid K₂Al₃ (structure by analogy)", "solid KH from the Materials Project", "solid K₂MgH₄ from the Materials Project"]}}, "structure": {"cell": {"a": 5.564, "c": 27.142}, "sites": [["K", "6c", 0, 0, 0.127], ["K", "6c", 0, 0, 0.2863], ["Li", "6c", 0, 0, 0.4075], ["Al", "3a", 0, 0, 0], ["Al", "3b", 0, 0, 0.5], ["H", "18h", 0.1445, 0.8555, 0.4608], ["H", "18h", 0.1512, 0.8488, 0.0372]], "relaxed_in": "r²SCAN", "starting_structure": "a calculated one from the Materials Project"}, "ground_state": {"method": "r²SCAN", "program": "our DFT code", "energy_above_hull_meV_per_atom": 0, "magnetic_order": "none"}, "notes_on_the_results": {"notes": ["Aligned by the mean electrostatic potential, HSE06's valence-band top lies 0.38 eV below r²SCAN's, and its conduction-band bottom 0.06 eV above r²SCAN's, whose gap is 3.25 eV with the supercell's settings. Unless it is said below, a deep level stays put while those edges move, so its depth changes by that edge's shift.", "The level (+1/−1) takes more than one electron at once (negative U), and there the charge 0 lies 0.38 eV higher with its hole self-trapped (and its self-interaction taken out).", "At a charge of −1, it has 6 H at 1.95 Å, where Al had 6 H at 1.77 Å. At a charge of +1, it has 4 H at 1.80 to 1.85 Å, where Al had 6 H at 1.77 Å (of which 2 H are now 2.59 Å away), and lies 0.3 Å off the site, and 2 H atoms have moved 1.3 Å off their sites, and two H have formed a bond of 0.74 Å.", "By these energies the crystal can't form from H₂ at 1000 K and 1 bar (−0.71 eV for H), so the growth that needs the least of that gas is taken, whether or not it is the best.", "The following capture's numbers are only for information, and aren't settled, since one of its two states is never stable. At a charge of 0 the defect can capture an electron from the conduction-band bottom, which frees 2.76 eV. The atoms then move, by 2.8 amu^½ Å in mass-weighted distance, and give 2.95 eV to phonons, which is more than that, so it gives off no light. Of that relaxation, 0.37 eV is the correction for the cell's size, mostly for the ions' polarisation beyond it. The motion and its forces are only those within the cell. By the forces that set off that motion, the phonons' mean energy is 79 meV, and so the Huang–Rhys factor is 38. The two states' parabolas cross 0.00 eV up, which is the classical barrier to capture without light. Any error in HSE06's gap passes into these energies. This capture is at the level (0/−1), 0.93 eV above the valence-band top and 2.76 eV below the conduction-band bottom. That isn't among the levels above, since the state at a charge of 0 misses being stable by 0.38 eV where it comes nearest. In that state the hole traps itself. 18% of its orbital is on one H, with 17% on another H, 14% in all on two K and 6% on one Li nearby. The first H's bond to Li, of 1.85 Å, lengthens by 0.51 Å, its bond to Mg, of 1.95 Å, lengthens by 0.03 Å, and its 4 bonds to K, of 2.76 to 2.84 Å, change by between −0.30 and +0.80 Å. The H moves 0.97 Å relative to those neighbours. Of the atoms that hold it, two H close from 2.73 to 1.05 Å.", "With the Fermi level at the valence-band top, the formation energy is 2.08 eV at a charge of 0. By these runs that charge is never stable.", "With the Fermi level less than 0.67 eV below the conduction-band bottom its energy is below zero, so it would form until it had pushed the Fermi level back."]}, "run_times": {"this_property": ["Our DFT code, r²SCAN single point (20 atoms, 32 k-points): 5 s on 4 vCPUs (AMD EPYC).", "Our DFT code, HSE06 single point with band energies (20 atoms, 25 k-points, bands at 1 k-point): 47 s on 16 vCPUs (AMD EPYC).", "Our DFT code, r²SCAN single point with band energies (20 atoms, 108 k-points, bands at 4 k-points): 7 s on 4 vCPUs (AMD EPYC).", "Our DFT code, r²SCAN DFPT Γ-point phonons, permittivity and Born charges with their ground state (20 atoms, 32 k-points, further k-points of its own for the field's response): 18 s on 16 vCPUs (AMD EPYC).", "pydefect, finite-size charge corrections, 16 runs: 2 to 3 s each on 4 vCPUs, summing to 39 s.", "Its runs, timed or not, include those on the perfect crystal, and any on an element, but not those behind its hull of competing phases."]}}